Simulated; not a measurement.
{"property": "hyperfine couplings of a paramagnetic defect, as ESR and ENDOR would see them", "host": "bixbyite Y₂O₃", "formula": "Y2O3", "defect": "Ca on a site of Y next to Hf on a site of Y", "symbol": "Ca_Y–Hf_Y", "charge": 1, "spin_S": "1/2", "lies_on": "site 1 of Y's 2 kinds (6 O at a mean 2.28 Å in the crystal) and site 2 of Y's 2 kinds (6 O at a mean 2.28 Å in the crystal)", "method": "Every coupling is calculated by DFT, and not measured, in the plane-wave PAW program VASP 6.6.1 (a patched build), with the tensors as in Szász, Hornos, Marsman and Gali (Phys. Rev. B 88, 075202). Each is under its method's name: the screened hybrid HSE06; DD-PBE0, an unscreened hybrid with a share of 1/ε∞ = 0.267 of exact exchange (with ε∞ from r²SCAN in our DFT code); the meta-GGA r²SCAN; or the GGA PBEsol. With less exact exchange a trapped carrier tends to spread further. The cell has 160 sites, on r²SCAN's lattice from our DFT code, with the Γ point alone, a cutoff of 400 eV and the PAW files Ca_sv_GW, Hf_sv, O and Y_sv. The starting structure and the spin came from an earlier search over sites, shapes and spins, in r²SCAN and HSE06 in our DFT code. HSE06 relaxed it at that spin, aiming at forces under 0.05 eV/Å. Each method was then made self-consistent at that one structure and spin, from HSE06's orbitals. The contact term includes VASP's perturbative term for the core's polarisation at O, which VASP finds with a GGA's potential in every method. It leaves out the frozen core's polarisation at Ca, Hf and Y. No quadrupole coupling is given for Hf, as the field gradient there depends too much on the PAW file or on spin–orbit coupling. The calculation is scalar-relativistic, with no spin–orbit coupling, and so has no g shift and no orbital term. It has no vibrations either. Nuclear spins, moments and abundances are from EasySpin's table, after Stone (IAEA INDC(NDS)-0658 and 0650).", "lab_check": "For nuclei other than transition-metal guests' own, the method passed its check against 73 measured couplings of 45 centres: HSE06's median error in a coupling's size was 7%, with 65 within 30%. DD-PBE0's was 7%, r²SCAN's 10% and PBEsol's 19%. HSE06's median error in 16 measured quadrupole couplings' sizes was 8%, and 58 of 71 centres had the point group of their source's model. Signs weren't checked, and many of the measured values were read from abstracts or from others' tables. Another 8 measured centres have no finished calculation.", "known_error": "In tests in HSE06 on a few centres, the largest coupling of the atom with the most spin changed by up to 7% in a cell twice as large (5 centres, in SiC, AlN, Si₃N₄ and HfO₂), by up to 3% with a higher cutoff and finer grids (9 centres), and by under 1% when relaxed further (10). In the first two of those tests, weaker couplings changed by up to 11% and 6%. All of those were at the Γ point. For five more centres in smaller cells of InGaZnO₄, In₂O₃ and ZnO, three of them at a mean-value point, the higher cutoff and finer grids changed none by over 4%. In narrower gaps the spin reaches further, and the errors are larger: for Se⁺ in Si, in PBEsol, 512 sites on a mesh changed the nearest Si's coupling by about 20%, and a weaker one by over a factor of two. Each PAW file was tested on a few small radicals or free ions, against all-electron X2C in PySCF in the same functional, with the coupling's operator by our own code. Each isotope below has VASP's error in a for the worst test with s-like spin, and for the worst with pure p or d spin, whose a comes from polarisation alone, where there was such a test. Those errors are percentages of the all-electron HSE06 value, and a positive one lies on the side away from zero. With p or d spin, much of r²SCAN's and PBEsol's difference from HSE06 in a is this error in the core's treatment, so b and the atoms' spins compare the functionals more fairly. The field gradients weren't tested in that way. Quadrupole couplings of B, Zn, Ga, Ge and In may be somewhat off. Searching 61 defects again, with three times the random moves, found a lower state at 7 of their 183 stable charges (4%).", "definitions": "Couplings are for H = S·A·I, with the state's whole spin S, and include the sign of the isotope's magnetic moment. The isotropic part a is the contact term. The axial part b is half of the dipolar principal value of largest size, so an axial tensor has a + 2b along its axis and a − b across it. At g = 2, 28.0 MHz splits a line by 1 mT. Vzz is the electric field gradient's principal value of largest size, and η is |Vxx − Vyy|/|Vzz|. In the methods other than HSE06, b and Vzz are from the principal values whose axes lie nearest to HSE06's. An atom's spin is the net spin, in electrons, of all the space that is nearer to it than to any other atom, so a vacancy's is shared among its neighbours. The parts by angular momentum are those within its PAW sphere, which misses much of a diffuse orbital and can take in some of a neighbour's. Places are in Å from the defect's middle. They and the axes are in the Cartesian frame of the primitive cell below. A small v is a vacancy.", "structure_in_HSE06": {"in_words": "One Hf lies on a 6-fold site of Y, with 6 O at 2.06 to 2.21 Å. One Ca lies on a 6-fold site of Y, with 6 O at 2.34 to 2.51 Å. Those two atoms are 3.44 Å apart.", "atoms_as_element_x_y_z_spin": ["Hf 0.04 1.32 1.10 0.00", "Ca -0.04 -1.32 -1.10 0.00", "O -1.30 -0.11 0.48 0.00", "O 0.98 0.26 2.67 0.00", "O -0.92 2.40 2.65 0.00", "O 1.34 2.85 0.41 0.00", "O 1.45 0.15 -0.03 0.00", "O -1.36 2.54 -0.09 0.00", "O -1.06 0.19 -2.56 0.00", "O 1.14 -2.85 0.22 0.00", "O -1.47 -2.76 -2.29 0.03", "O 1.40 -2.41 -2.84 0.80"]}, "spin_on_all_atoms_by_element": {"HSE06": {"Ca": 0.0, "Hf": 0.0, "O": 1.02, "Y": -0.02}, "DD-PBE0": {"Ca": 0.0, "Hf": 0.0, "O": 1.02, "Y": -0.02}, "r²SCAN": {"Ca": 0.0, "Hf": 0.0, "O": 1.03, "Y": -0.03}, "PBEsol": {"Ca": 0.0, "Hf": 0.0, "O": 1.02, "Y": -0.02}}, "isotopes": {"⁴³Ca": {"I": "7/2", "γ/2π_MHz/T": -2.869, "Q_barn": -0.0408, "natural_abundance_percent": 0.135, "tests_on_radicals": {"with s-like spin": {"all_electron_a_in_HSE06_MHz": -299, "VASP's_error_percent": {"HSE06": 2, "r²SCAN": 3, "PBEsol": 3}}, "VASP's_error_in_b_in_HSE06_percent": -3}}, "¹⁷⁷Hf": {"I": "7/2", "γ/2π_MHz/T": 1.728, "Q_barn": 3.37, "natural_abundance_percent": 18.6, "tests_on_radicals": {"with pure d spin": "none", "with s-like spin": {"all_electron_a_in_HSE06_MHz": 511, "VASP's_error_percent": {"HSE06": 10, "r²SCAN": 10, "PBEsol": 12}}, "VASP's_error_in_b_in_HSE06_percent": -7}}, "¹⁷O": {"I": "5/2", "γ/2π_MHz/T": -5.774, "Q_barn": -0.0256, "natural_abundance_percent": 0.038, "tests_on_radicals": {"with s-like spin": {"all_electron_a_in_HSE06_MHz": -275, "VASP's_error_percent": {"HSE06": 3, "r²SCAN": 15, "PBEsol": 6}}, "with pure p spin": {"all_electron_a_in_HSE06_MHz": -58.8, "VASP's_error_percent": {"HSE06": 5, "r²SCAN": 69, "PBEsol": 19}}, "VASP's_error_in_b_in_HSE06_percent": 2}}, "⁸⁹Y": {"I": "1/2", "γ/2π_MHz/T": -2.095, "natural_abundance_percent": 100.0, "tests_on_radicals": {"with pure d spin": "none", "with s-like spin": {"all_electron_a_in_HSE06_MHz": -782, "VASP's_error_percent": {"HSE06": 3, "r²SCAN": 4, "PBEsol": 3}}, "VASP's_error_in_b_in_HSE06_percent": 8}}}, "about_the_shells": "No symmetry was imposed on the runs. The approximate point group has those of the crystal's operations that keep the nearby atoms within 0.07 Å (0.2 Å in a flexible network, if its bonds match), and the main spins and their couplings within 15%, in HSE06 or on a mesh if one was run. Spins and tensors are averaged over it, since the supercell and its k-point often have less symmetry than the defect. Where they split like nuclei by more than that, the group found is too low. A shell is the nuclei of one element that lie about as far from the defect's middle and whose principal values match within about 5% of the largest, by symmetry or by chance. Its values are their mean, and its place, neighbours and axis are those of one of them. Only the defect's own atoms, those with the most spin and the most strongly coupled are given, and none that lies nearly as close to the defect's image in the next cell. The values are for one frozen structure, whose spin can be gathered on fewer atoms than ESR finds. A real centre that hops or tunnels between like distortions shows their average, and one on another of the host's sites may differ.", "approximate_point_group": "C1", "shells": [{"nucleus": "⁴³Ca", "count": 1, "role": "the defect's own", "place_Å": "-0.04 -1.32 -1.10", "from_the_nearest_atom_with_the_most_spin_Å": 2.51, "neighbours": "6 O at 2.34 to 2.51 Å", "spin_on_each_atom": {"HSE06": 0.0, "DD-PBE0": 0.0, "r²SCAN": -0.002, "PBEsol": -0.001}, "spin_in_its_sphere_in_HSE06": {"s": -0.001, "d": -0.001}, "isotropic_a_MHz": {"HSE06": 0.7, "DD-PBE0": 0.6, "r²SCAN": 1.1, "PBEsol": 0.76}, "axial_b_MHz": {"HSE06": -0.55, "DD-PBE0": -0.56, "r²SCAN": -0.41, "PBEsol": -0.34}, "principal_values_in_HSE06_MHz": [1.3, 1.21, -0.39], "axis_of_b_in_HSE06": "0.67 -0.31 -0.67", "quadrupole_coupling_eQVzz/h_MHz": {"HSE06": -5.19, "DD-PBE0": -5.21, "r²SCAN": -4.92, "PBEsol": -4.51}, "η_in_HSE06": 0.31}, {"nucleus": "¹⁷⁷Hf", "count": 1, "role": "the defect's own", "place_Å": "0.04 1.32 1.10", "from_the_nearest_atom_with_the_most_spin_Å": 5.6, "neighbours": "6 O at 2.06 to 2.21 Å", "spin_on_each_atom": {"HSE06": 0.0, "DD-PBE0": 0.0, "r²SCAN": 0.0, "PBEsol": 0.0}, "isotropic_a_MHz": {"HSE06": -0.09, "DD-PBE0": -0.07, "r²SCAN": -0.21, "PBEsol": -0.28}, "axial_b_MHz": {"HSE06": 0.01, "DD-PBE0": 0.01, "r²SCAN": 0.01, "PBEsol": 0.01}, "principal_values_in_HSE06_MHz": [-0.1, -0.1, -0.06]}, {"nucleus": "¹⁷O", "count": 1, "role": "the one with the most spin in HSE06", "place_Å": "1.40 -2.41 -2.84", "neighbours": "3 Y at 2.30 to 2.53 Å and 1 Ca at 2.51 Å", "spin_on_each_atom": {"HSE06": 0.797, "DD-PBE0": 0.817, "r²SCAN": 0.64, "PBEsol": 0.481}, "spin_in_its_sphere_in_HSE06": {"s": 0.01, "p": 0.632}, "isotropic_a_MHz": {"HSE06": -36.0, "DD-PBE0": -36.7, "r²SCAN": -69.8, "PBEsol": -15.8}, "core's_part_of_a_in_HSE06_MHz": 98.9, "axial_b_MHz": {"HSE06": -116, "DD-PBE0": -119, "r²SCAN": -94.7, "PBEsol": -68.8}, "principal_values_in_HSE06_MHz": [-268, 80.7, 79.4], "axis_of_b_in_HSE06": "-0.68 0.68 -0.28", "quadrupole_coupling_eQVzz/h_MHz": {"HSE06": -15.0, "DD-PBE0": -15.3, "r²SCAN": -11.8, "PBEsol": -8.37}, "η_in_HSE06": 0.06}, {"nucleus": "¹⁷O", "count": 1, "place_Å": "4.19 -2.83 -2.56", "from_the_nearest_atom_with_the_most_spin_Å": 2.83, "neighbours": "4 Y at 2.26 to 2.35 Å", "spin_on_each_atom": {"HSE06": 0.069, "DD-PBE0": 0.064, "r²SCAN": 0.092, "PBEsol": 0.1}, "spin_in_its_sphere_in_HSE06": {"s": 0.002, "p": 0.062}, "isotropic_a_MHz": {"HSE06": -8.56, "DD-PBE0": -8.68, "r²SCAN": -12.6, "PBEsol": -5.0}, "core's_part_of_a_in_HSE06_MHz": 10.1, "axial_b_MHz": {"HSE06": -11.8, "DD-PBE0": -11.1, "r²SCAN": -14.8, "PBEsol": -15.0}, "principal_values_in_HSE06_MHz": [-32.2, 3.3, 3.21], "axis_of_b_in_HSE06": "0.96 -0.13 0.26", "quadrupole_coupling_eQVzz/h_MHz": {"HSE06": -1.68, "DD-PBE0": -1.62, "r²SCAN": -1.91, "PBEsol": -1.79}, "η_in_HSE06": 0.25}, {"nucleus": "¹⁷O", "count": 1, "place_Å": "1.50 -5.20 -2.24", "from_the_nearest_atom_with_the_most_spin_Å": 2.85, "neighbours": "4 Y at 2.25 to 2.33 Å", "spin_on_each_atom": {"HSE06": 0.058, "DD-PBE0": 0.053, "r²SCAN": 0.083, "PBEsol": 0.092}, "spin_in_its_sphere_in_HSE06": {"s": 0.001, "p": 0.053}, "isotropic_a_MHz": {"HSE06": -6.96, "DD-PBE0": -7.07, "r²SCAN": -10.8, "PBEsol": -4.26}, "core's_part_of_a_in_HSE06_MHz": 8.6, "axial_b_MHz": {"HSE06": -10.1, "DD-PBE0": -9.45, "r²SCAN": -13.4, "PBEsol": -13.9}, "principal_values_in_HSE06_MHz": [-27.2, 3.19, 3.11], "axis_of_b_in_HSE06": "-0.05 0.92 -0.39", "quadrupole_coupling_eQVzz/h_MHz": {"HSE06": 0.87, "DD-PBE0": 0.84, "r²SCAN": 1.1, "PBEsol": 1.07}, "η_in_HSE06": 0.9}, {"nucleus": "¹⁷O", "count": 1, "place_Å": "1.42 -0.31 -4.96", "from_the_nearest_atom_with_the_most_spin_Å": 2.99, "neighbours": "4 Y at 2.22 to 2.37 Å", "spin_on_each_atom": {"HSE06": 0.04, "DD-PBE0": 0.037, "r²SCAN": 0.065, "PBEsol": 0.073}, "spin_in_its_sphere_in_HSE06": {"s": 0.001, "p": 0.037}, "isotropic_a_MHz": {"HSE06": -6.71, "DD-PBE0": -6.78, "r²SCAN": -10.1, "PBEsol": -4.89}, "core's_part_of_a_in_HSE06_MHz": 5.97, "axial_b_MHz": {"HSE06": -7.15, "DD-PBE0": -6.68, "r²SCAN": -10.7, "PBEsol": -11.1}, "principal_values_in_HSE06_MHz": [-21.0, 0.53, 0.34], "axis_of_b_in_HSE06": "-0.15 -0.61 0.77", "quadrupole_coupling_eQVzz/h_MHz": {"HSE06": 1.03, "DD-PBE0": 1.02, "r²SCAN": 1.28, "PBEsol": 1.2}, "η_in_HSE06": 0.46}, {"nucleus": "¹⁷O", "count": 1, "place_Å": "-1.47 -2.76 -2.29", "from_the_nearest_atom_with_the_most_spin_Å": 2.95, "neighbours": "3 Y at 2.24 to 2.29 Å and 1 Ca at 2.35 Å", "spin_on_each_atom": {"HSE06": 0.025, "DD-PBE0": 0.023, "r²SCAN": 0.041, "PBEsol": 0.05}, "spin_in_its_sphere_in_HSE06": {"s": 0.001, "p": 0.023}, "isotropic_a_MHz": {"HSE06": -2.9, "DD-PBE0": -2.9, "r²SCAN": -4.8, "PBEsol": -1.77}, "core's_part_of_a_in_HSE06_MHz": 3.77, "axial_b_MHz": {"HSE06": -4.59, "DD-PBE0": -4.26, "r²SCAN": -6.76, "PBEsol": -7.45}, "principal_values_in_HSE06_MHz": [-12.1, 1.71, 1.67], "axis_of_b_in_HSE06": "0.87 0.34 -0.34", "quadrupole_coupling_eQVzz/h_MHz": {"HSE06": 0.82, "DD-PBE0": 0.81, "r²SCAN": 0.99, "PBEsol": 0.96}, "η_in_HSE06": 0.79}, {"nucleus": "⁸⁹Y", "count": 1, "place_Å": "2.71 -3.69 -1.09", "from_the_nearest_atom_with_the_most_spin_Å": 2.53, "neighbours": "6 O at 2.17 to 2.53 Å", "spin_on_each_atom": {"HSE06": -0.002, "DD-PBE0": -0.001, "r²SCAN": -0.004, "PBEsol": -0.002}, "spin_in_its_sphere_in_HSE06": {"s": -0.002, "p": 0.004, "d": -0.005, "f": 0.004}, "isotropic_a_MHz": {"HSE06": 8.54, "DD-PBE0": 8.17, "r²SCAN": 7.88, "PBEsol": 6.24}, "axial_b_MHz": {"HSE06": -2.08, "DD-PBE0": -2.14, "r²SCAN": -1.87, "PBEsol": -1.3}, "principal_values_in_HSE06_MHz": [10.7, 10.5, 4.38], "axis_of_b_in_HSE06": "-0.60 0.63 -0.49"}], "agreement_between_methods": {"about": "Each is against HSE06. The overlap is 1 − Σ|s − s′|/Σ(|s| + |s′|) over all atoms, and is 1 where their spins are the same. The counts and the mean are over the shells above that have a principal value of 5 MHz or more in HSE06, and the mean is of the changes' sizes, in the principal value whose axis lies nearest to that of HSE06's largest. DD-PBE0 has nearly HSE06's share of exact exchange in this host, so their agreement is little test.", "DD-PBE0": {"overlap_of_the_atoms'_spins": 0.98, "shells_with_the_same_sign_of_a": "6 of 6", "same_strongest_shell": true, "mean_change_in_the_largest_principal_value_percent": 4}, "r²SCAN": {"overlap_of_the_atoms'_spins": 0.85, "shells_with_the_same_sign_of_a": "6 of 6", "same_strongest_shell": true, "mean_change_in_the_largest_principal_value_percent": 30}, "PBEsol": {"overlap_of_the_atoms'_spins": 0.69, "shells_with_the_same_sign_of_a": "6 of 6", "same_strongest_shell": true, "mean_change_in_the_largest_principal_value_percent": 28}}, "host_crystal": {"space_group": "Ia-3", "primitive_cell_Å": ["5.3045 5.3045 5.3045", "5.3045 -5.3045 -5.3045", "-5.3045 5.3045 -5.3045"], "supercell_matrix": [[-1, 1, 0], [0, -1, 1], [1, 2, 1]], "nearest_image_Å": 15}, "run_times": ["a rough start in PBEsol or PBEsol+U, an HSE06 relaxation, and the couplings in HSE06 and then in the three other methods, in VASP (160 atoms): 5,740 s on 32 vCPUs (Intel Xeon)."]}